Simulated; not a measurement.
{"formula": "Gd2UN4", "space_group": "Pbam", "property": "electric field gradients and quadrupole couplings", "method": {"name": "r²SCAN", "program": "dft", "known_error": "In our tests on 74 crystals, none a known magnet or with a U, 83 quadrupole couplings lay typically 10% from the measured ones, but small ones can be far off, and in four salts with nearly degenerate d orbitals Fe's Mössbauer splittings were mostly 1.6 to 3 times too large."}, "notes": ["The gradients are for atoms at rest. Vzz is the tensor's principal value of largest size. A coupling is the size of eQVzz/h, for the isotope's tabulated quadrupole moment Q (Stone, IAEA, INDC(NDS)-0833, 2021). A site's number counts its element's sites in the structure's order.", "Spin–orbit coupling is left out, which can move the gradients at and beside Gd and U. In our tests it moved some heavy elements' by next to nothing, and Bi's in Bi₂Se₃ by over half.", "The gradient at Gd is less sure than the known error says: in our tests on three metals, Gd's was 0.4 to 1.6 times the measured one.", "The gradients are those of the magnetic state, whose order, uneven filling of the orbitals or slight distortion can give a site a gradient or an asymmetry that the structure's symmetry forbids. Where it makes a site's atoms differ, the largest is given. An NQR line leaves out the hyperfine field of that order, which would split it.", "The remaining notes are on the crystal's structure and ground state.", "In our tests against measurement, r²SCAN bound U₂N₃ too strongly, by 0.12 to 0.15 eV per atom, though it had UN's formation energy right.", "The gap in r²SCAN is typically 20 to 30% too narrow, by our tests.", "With spin–orbit coupling a gap in r²SCAN is usually too narrow, so it needn't be nearer the real one than the gap without.", "r²SCAN can choose the wrong magnetic order, or give one to a crystal that really has none."], "caution": "Some of these results are doubtful; see the notes after them.", "values": {"sites": {"Gd": {"Vzz_1e21_V_per_m2": -11.7, "asymmetry": 0.05, "isotope": "155Gd", "quadrupole_coupling_size_MHz": 359, "highest_NQR_line_MHz": 179}, "U": {"Vzz_1e21_V_per_m2": null}, "N1": {"Vzz_1e21_V_per_m2": 0.81, "asymmetry": 0.33, "Vzz_axis": "towards a neighbouring Gd", "isotope": "14N", "quadrupole_coupling_size_MHz": 0.403, "highest_NQR_line_MHz": 0.335}, "N2": {"Vzz_1e21_V_per_m2": -0.58, "asymmetry": 0.89, "Vzz_axis": "towards a neighbouring U", "isotope": "14N", "quadrupole_coupling_size_MHz": 0.287, "highest_NQR_line_MHz": 0.279}}}, "structure": {"cell": {"a": 5.856, "b": 9.808, "c": 3.552}, "sites": [["Gd", "4g", 0.0638, 0.3228, 0], ["U", "2b", 0, 0, 0.5], ["N", "4g", 0.2297, 0.0439, 0], ["N", "4h", 0.1431, 0.808, 0.5]], "relaxed_in": "r²SCAN", "starting_structure": "a guess, made by putting other elements into another crystal's structure, and relaxing or resizing it with learned potentials"}, "ground_state": {"method": "r²SCAN", "program": "dft", "energy_above_hull_meV_per_atom": 0, "magnetic_order": "antiferromagnetic"}, "notes_on_the_results": {"notes": ["In 10²¹ V/m², Vzz comes out as −51.3 (asymmetry 0.88) at U. That isn't given as a value, since the f shell may be partly filled, and this calculation can't be relied on for which of its orbitals are filled.", "By Löwdin's projections, N1's p orbital along the axis of Vzz holds 1.35 electrons, and the two across it 1.34 each on average; N2's p orbital along the axis of Vzz holds 1.32 electrons, and the two across it 1.36 each on average. These counts move charge from anions to cations, so they compare only between sites with like neighbours, and to about 0.03 electron. In our tests an imbalance of under 0.2 electron followed the gradient poorly.", "Where the asymmetry is near 1, Vzz's sign and axis say little."]}, "run_times": {"this_property": ["r²SCAN single point with electric field gradients (14 atoms, 180 k-points, spin-polarised): 62 s on 16 vCPUs (Intel Xeon).", "r²SCAN single point (14 atoms, 180 k-points, spin-polarised): 48 s on 16 vCPUs (Intel Xeon).", "Together these used 29 vCPU-minutes."]}}